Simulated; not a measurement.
{"step": "SiFI3* → SiFI2* + I*", "face": "C54-TiSi₂(131)", "about": "Part of a network of reactions for the thermal atomic layer deposition of TiSi2 on itself. The slab was cut from the crystal at rev-vdW-DF2's lattice (a = 4.805, b = 8.267, c = 8.541 Å), and is 7.5 Å thick, with its lowest 50% of atoms held and Si and Ti outermost. In rev-vdW-DF2 its surface energy is 10% above that of the lowest face that was tried, (111), at chemical potentials midway between those of the film's equilibria with its two neighbouring solids. In rev-vdW-DF2's tests of this slab with Cl, CO and an adatom, a finer k-mesh than the energies' moved an energy of adsorption by up to 0.01 eV (0.8%), a wider cell (where the site was the same) by 0.008 eV (0.5%), and more held layers by 0.01 eV (0.7%), where the percentages are of those energies' mean size. By rev-vdW-DF2's static energies this ending would take up more Si even at the film's Si-poor limit, so a lone fragment here binds to a face that would probably be partly covered. The film is taken to be this form of the crystal, though it may grow in another, or be amorphous.", "method": "Plane-wave PAW DFT in our DFT code. rev-vdW-DF2 made the structures and vibrations, from starts that learned potentials proposed, and r²SCAN+rVV10, optB88-vdW and RPBE are single points on those structures. optB88-vdW is close kin to rev-vdW-DF2, so their agreement shows little, and RPBE has no dispersion, so it binds large fragments too weakly. A star marks what is adsorbed. Each fragment is alone in its cell on a clean face, where a film that grows is crowded and rough. Energies are electronic, with no zero-point energy unless they say so. The slab is Ti24Si48, with its lowest 36 atoms held, in a cell of 1.11 nm² by 25 Å, with a dipole correction. Its k-mesh is 2×2 shifted for structures and 3×3 shifted for energies, which are extrapolated from a Gaussian smearing of 0.2 eV. Each energy had a search for lower electronic states. rev-vdW-DF2's also tested for a magnet, and the other methods have spin only where it found one. Wavenumbers are with the slab held still, so by the reduced mass the stretch of a bond to one of its atoms is too low, by up to about half where that atom is much the lighter. Reactants and products are each at their lowest found, and apart, from runs that aren't among those timed here. For a metal complex that any cycle doses, a whole silane, H2, O2, O3 and N2O, that is only among the forms in which it lands from the gas. Free molecules and solids were relaxed in rev-vdW-DF2 too, in cells and meshes of their own, and each method has one cutoff for them and the slab. Atoms count as bonded within 1.22 times the sum of their covalent radii plus 0.1 Å, and hollows of different stacking aren't told apart.", "search": "The learned potential PET-MAD began 18 scans and 40 guesses with the bonds half made, and refined the lowest, which it also tried at 24 other places. Another learned potential climbed from 32 copies of the lowest tops. DFT tried 3 of the lowest paths, and a lower one may exist. Moves between sites and conformers are taken to be faster than the step. One calculator jumped between all these structures, which is the likely cause of any warning on its trajectory's energy.", "known_errors": ["Against 15 barriers of small molecules on Ru, Rh, Ir and NiAl, derived from measurements (three are those of functionals that match molecular beams, one of them RPBE), the mean absolute error was 0.41 eV (46% of the mean size) in rev-vdW-DF2, 0.50 (55%) in r²SCAN+rVV10, 0.35 (39%) in optB88-vdW and 0.16 (18%) in RPBE. On average rev-vdW-DF2 put the 7 from the gas 0.56 eV (77%) too low, the 5 splittings on the surface 0.29 eV (31%) too low and the 3 recombinations 0.28 eV (22%) too high. In rev-vdW-DF2, 29 differences between them of over 0.2 eV (0.87 on average) were 58% off, and 86% had the right sign. So rev-vdW-DF2 missed our pass mark (0.2 eV and 25%, with differences under 50% off and 85% right in sign). RPBE met it. Trends between faces are barely tested. No measured case had a halogen, a precursor or a large ligand, or was on Mo or a silicide.", "A random 162 steps were searched again on PET-MAD alone, about three times as hard and from another seed. In rev-vdW-DF2 its top was over 0.1 eV lower (about 14% of a typical barrier) in 24, and that much higher in 11. Only 10 of the lower ones were converged saddles that lead to the products, and those were at most 0.5 eV lower.", "As a test of the program alone, VASP made r²SCAN+rVV10 single points on the same structures for 1099 steps of smaller fragments without spin. Its barriers differed from our DFT code's by a mean 0.004 eV (0.6% of their mean size), and by at most 0.03."], "outcome": "On the lowest proposed path DFT found no saddle, and its start relaxed straight to the products. The top is no stationary point: DFT relaxed it with its reacting coordinates held where PET-MAD's path was highest, and with springs on any other bond within the adsorbate that was about to part.", "top_above_the_reactants_eV": {"rev-vdW-DF2": -0.09, "r²SCAN+rVV10": -0.01, "optB88-vdW": -0.04, "RPBE": 0.09, "range": "0.18 eV, of values near zero (0.08 eV without RPBE)"}, "top_above_the_free_molecule_eV": {"rev-vdW-DF2": -2.73, "r²SCAN+rVV10": -2.61, "optB88-vdW": -2.74, "RPBE": -1.04, "range": "1.70 eV, 75% of their mean size (0.13 eV without RPBE)", "signs": "agree"}, "reaction_energy_eV": {"rev-vdW-DF2": -1.4, "r²SCAN+rVV10": -1.42, "optB88-vdW": -1.39, "RPBE": -1.43, "range": "0.04 eV, 3% of their mean size (0.03 eV without RPBE)", "signs": "agree"}, "rates": {"about": "By transition-state theory, at kT/h over the highest in free energy of the top and the two sides, with no tunnelling, diffusion or count of equivalent paths. Where two fragments meet, a constant is per site, and is to be multiplied by both coverages. The adsorbate's atoms vibrate harmonically on a rigid slab, with imaginary modes and those under 50 cm⁻¹ raised to that, which understates the entropy of what is loosely bound.", "°C": [200, 300, 400], "forward": {"rev-vdW-DF2_zero_point_change_to_the_top_eV": -0.01, "rev-vdW-DF2_prefactor_over_the_top_at_300_°C_per_s": "9.6e+12", "log10_rate_constant_per_s": {"rev-vdW-DF2": [13.0, 13.1, 13.1], "r²SCAN+rVV10": [13.0, 13.1, 13.1], "optB88-vdW": [13.0, 13.1, 13.1], "RPBE": [12.1, 12.3, 12.4], "range": [0.9, 0.8, 0.7], "range_without_RPBE": [0.0, 0.0, 0.0]}}, "backward": {"rev-vdW-DF2_zero_point_change_to_the_top_eV": -0.02, "rev-vdW-DF2_prefactor_over_the_top_at_300_°C_per_s": "8.5e+12", "log10_rate_constant_per_s": {"rev-vdW-DF2": [-1.9, 0.8, 2.7], "r²SCAN+rVV10": [-2.1, 0.6, 2.5], "optB88-vdW": [-1.8, 0.9, 2.8], "RPBE": [-3.0, -0.2, 1.8], "range": [1.2, 1.1, 1.0], "range_without_RPBE": [0.3, 0.3, 0.3]}}, "from_the_gas": {"about": "Of an ideal gas that is trapped at every collision, and then either leaves or takes this step, on 15 sites a nm².", "collisions_per_site_and_s_at_10_Pa": [3900.0, 3500.0, 3300.0], "log10_chance_per_collision": {"rev-vdW-DF2": [0.0, 0.0, 0.0], "r²SCAN+rVV10": [0.0, 0.0, 0.0], "optB88-vdW": [0.0, 0.0, 0.0], "RPBE": [0.0, 0.0, 0.0], "range": [0.0, 0.0, 0.0], "range_without_RPBE": [0.0, 0.0, 0.0]}}}, "in_rev-vdW-DF2": {"apart": {"SiFI3*": "F to 1 Ti; Si to 1 Si; I to 1 Ti (×2)", "SiFI2*": "Si to 1 Si and 2 Ti; I to 1 Ti (×2)", "I*": "I to 1 Ti"}, "along_the_path": {"top": {"eV_against_the_top_on_the_structures_mesh": 0.0, "parting_Si2–I3_Å": 2.85, "bonded": "Si to 1 Si; I to 2 Ti; I to 1 Ti; I to 2 Si and 1 Ti"}, "after": {"eV_against_the_top_on_the_structures_mesh": -0.36, "parting_Si2–I3_Å": 4.75, "bonded": "Si to 1 Si; I to 1 Ti (×3)"}}, "at_the_top": {"bonds_to_the_slab_Å": {"Si2–Si(s)": [2.44], "I3–Ti(s)": [2.97, 3.04], "I4–Ti(s)": [2.78], "I5–Ti(s)": [2.89], "I5–Si(s)": [3.0, 3.1]}, "own_bonds_Å": {"F1–Si2": 1.62, "Si2–I3": 2.85, "Si2–I4": 2.68}, "bader_charge_e": -0.95, "bader_charges_e": {"F1": -0.86, "Si2": 1.18, "I3": -0.46, "I4": -0.4, "I5": -0.41}, "work_function_eV": {"clean": 4.38, "with_it": 4.6}, "d_band_centre_of_the_bonded_atoms_when_clean_eV": 1.09, "largest_move_of_a_slab_atom_Å": 0.26, "wavenumbers_cm-1": "68i 30 35 39 48 60 71 75 84 93 102 111 170 271 792", "structure_Å": "F1 0.00 0.00 3.78; Si2 -0.62 0.55 2.39; I3 0.94 2.93 2.30; I4 -3.01 1.70 2.77; I5 -2.30 -2.23 2.13; Si(s) -0.70 0.50 -0.06; Ti(s) 1.47 1.92 -0.53; Ti(s) 0.61 4.76 -0.01; Ti(s) -3.15 1.63 -0.01; Ti(s) -2.17 -1.44 -0.65; Si(s) -1.52 -4.05 -0.12; Si(s) -4.40 -2.69 -0.10"}}, "notes": ["In rev-vdW-DF2, optB88-vdW the top lies below the reactants or the products, so the barrier is only the rise to the higher of those."], "doubts": ["Some of these results are doubtful; see the notes after them."], "notes_on_the_results": {"doubts": ["On PET-MAD the molecule broke as it landed in 91 of 112 tries, so it probably also has a faster way to split than this one."]}, "run_times": ["a search for a fragment's poses with the learned potential PET-MAD (77 atoms): 1,163 s on 16 vCPUs (AMD EPYC).", "a search for a step's saddles with the learned potential PET-MAD (77 atoms): 874 s on 16 vCPUs (AMD EPYC).", "rev-vdW-DF2 search for a saddle and its ends in our DFT code, with the learned potential PET-MAD choosing the steps (77 atoms): 1,034 s on 16 vCPUs (AMD EPYC).", "rev-vdW-DF2 relaxation of a slab in our DFT code (72 atoms): 31 s on 16 vCPUs (AMD EPYC).", "rev-vdW-DF2 single point on a slab in our DFT code, with a search for lower electronic states, 3 runs (72 to 77 atoms): 14 to 344 s each on 16 vCPUs (AMD EPYC, Intel Xeon).", "r²SCAN+rVV10 single point on a slab in our DFT code, with a search for lower electronic states, 2 runs (72 to 77 atoms): 104 to 213 s each on 16 vCPUs (AMD EPYC, Intel Xeon).", "optB88-vdW single point on a slab in our DFT code, with a search for lower electronic states, 2 runs (72 to 77 atoms): 31 to 47 s each on 16 vCPUs (AMD EPYC, Intel Xeon).", "RPBE single point on a slab in our DFT code, with a search for lower electronic states, 2 runs (72 to 77 atoms): 27 to 40 s each on 16 vCPUs (AMD EPYC, Intel Xeon).", "searches for saddles and their ends with a learned potential, and not DFT (77 atoms): 17 s on one shared H100.", "rev-vdW-DF2 force constants of an adsorbate by finite differences in our DFT code (77 atoms): 477 s on 16 vCPUs (AMD EPYC)."]}